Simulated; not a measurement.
{"material": "amorphous Al₀.₈B₀.₂O₁.₅ on monolayer MoS₂", "family": "amorphous insulators on monolayer channels", "design": {"channel": "MoS2", "host": "Al", "guest": "B", "share": 0.2, "nitrogen": 0}, "what": "one periodic stack of amorphous Al₀.₈B₀.₂O₁.₅ and monolayer MoS₂, with two interfaces", "formula": "Al45Mo12B11H8O88S24", "method": "A stack is periodic, with one perfect trigonal prismatic sheet of 12 formula units between the two faces of a film of the insulator. The film was melted and quenched alone by the learned potential PET-MAD, with every mass set to 25 u, and four hydrogens on each face, which extra anions balance (two H₂O in an oxide). Restraints kept it within 21 Å, the anions apart, and each hydrogen on an anion near its face. That potential, with D3's dispersion, laid the sheet on the film and set the stack's height. Then r²SCAN+rVV10 relaxed its atoms for up to about eight steps at Γ, and r²SCAN at one other k-point lined up the sheet and the film's middle by the potentials at their atoms. The insulator's edges are medians over 6 cells of the glass alone, which PET-MAD quenched and r²SCAN relaxed. They are from PBE0 with 1/ε∞ of exact exchange, in one snapshot of PET-MAD's zero-point and 300 K vibrations. The sheet is cut from the 2H crystal, as r²SCAN+rVV10 relaxes that. Its edges are the free sheet's in HSE06, each moved as spin–orbit coupling moves r²SCAN's. The code is our DFT code, but for the crystal, the spin–orbit shifts and the glass's ε∞, which are VASP's.", "check_against_measurements": {"summary": "This method failed its check, against 20 barriers for holes by photoemission on MoS₂ and WS₂ of one or more layers. A change of insulator was 1.31 eV off (root mean square), where 0.5 was allowed and predicting no change gives 1.28. The values were 1.0 eV off, and the worst, one each of TiO₂ and ZnO, 2.5 eV. Three changes of channel on silica were 0.95 eV off, against 0.57. Six conduction edges by internal photoemission were from 0.4 eV too low to 1.4 eV too high. These figures are from before hydrogen was tethered to the anions in the melt. The channel's gap, which the barrier for electrons subtracts, is unchecked, as are the density, the permittivity and the bonds.", "properties": {}}, "caveats": ["The barriers rest on the dipoles of the film's faces, which the potential and the assumed amount of hydrogen set, and the standard errors leave that out. The potential feels no long-range field, and nothing keeps a film unpolarised. So a stack's barriers are for the film's middle, between faces whose own can differ by 2 eV. An insulator that is grown on a sheet may meet it quite differently, and its screening of the sheet's gap isn't included.", "A stack has a gap if r²SCAN gives it over 0.3 eV at its one k-point. The others are averaged in, and the mean is unsound if they are the majority.", "By our own rule, a cell is partly crystallised if its cations' strongest Bragg peak is over half a perfect crystal's. Glassy ones have 0.15 to 0.4 of it, and some lie between.", "The hybrid's gaps of these glasses can miss those of real films by about 2 eV either way. Silica's is 9.9 eV against a measured 8.9 (Afanas'ev and Stesmans, 2000).", "The quick quench leaves defects in some films, such as molecules of water, or silicon with under four anions."], "against_photoemission": "This very pair wasn't compared. In the check's Al₂O₃ on monolayer MoS₂, the insulator's conduction edge over the channel's valence edge is 0.31 eV above one group's measured value, and the barrier for holes is 0.61 eV below one group's measured value. In the check's Al₂O₃ on multilayer MoS₂, the barrier for holes is within 0.1 eV of the median of 2 series of measurements (whose values span 0.0 eV). This design may miss by another amount.", "this_stack": {"electron_barrier_ev": 2.982, "hole_barrier_ev": 2.613, "r2scan_gap_at_one_k_point_ev": 2.098}, "mean_of_all_stacks": {"electron_barrier_ev": 2.609, "hole_barrier_ev": 2.985, "percent_with_a_gap": 100.0}, "partly_crystallised": false, "strongest_bragg_peak_of_the_cations": 0.227, "closest_pair_across_without_hydrogen": {"atoms": "S–O", "angstrom": 3.01}, "hydrogens_on_no_anion": 0, "oxygens_with_two_or_more_hydrogens": 1, "quench_ps": 14.4, "structure_from_learned_potential": {"lattice_angstrom": [[11.0, 0.0, 0.0], [-5.5, 9.526, 0.0], [0.0, 0.0, 26.957]], "sites_fractional": [["Mo", 0.1696, 0.6605, 0.0568], ["S", 0.8371, 0.3279, 0.9986], ["S", 0.837, 0.3283, 0.1143], ["Mo", 0.3355, 0.9931, 0.0567], ["S", 0.0039, 0.6617, 0.999], ["S", 0.0031, 0.6606, 0.1144], ["Mo", 0.169, 0.1602, 0.0572], ["S", 0.8375, 0.8273, 0.9991], ["S", 0.8368, 0.8274, 0.1144], ["Mo", 0.3358, 0.4945, 0.0573], ["S", 0.004, 0.1613, 0.9991], ["S", 0.0034, 0.1621, 0.1146], ["Mo", 0.5023, 0.8269, 0.0568], ["S", 0.1701, 0.4946, 0.9992], ["S", 0.1687, 0.4942, 0.1149], ["Mo", 0.5024, 0.3264, 0.0569], ["S", 0.1694, 0.9943, 0.9994], ["S", 0.1696, 0.994, 0.1147], ["Mo", 0.67, 0.6612, 0.0566], ["S", 0.3352, 0.3265, 0.0], ["S", 0.3364, 0.3278, 0.1147], ["Mo", 0.8388, 0.9944, 0.0566], ["S", 0.5028, 0.6613, 0.9994], ["S", 0.5036, 0.6614, 0.1147], ["Mo", 0.6701, 0.1621, 0.0564], ["S", 0.3362, 0.8272, 0.9991], ["S", 0.3354, 0.8268, 0.1145], ["Mo", 0.8374, 0.4941, 0.0564], ["S", 0.5023, 0.1603, 0.999], ["S", 0.5021, 0.1592, 0.114], ["Mo", 0.0035, 0.8275, 0.0569], ["S", 0.6689, 0.4935, 0.999], ["S", 0.6705, 0.4937, 0.1138], ["Mo", 0.0033, 0.3278, 0.0566], ["S", 0.6702, 0.9942, 0.9992], ["S", 0.6721, 0.9955, 0.113], ["Al", 0.8478, 0.6525, 0.8147], ["O", 0.5392, 0.1008, 0.2973], ["O", 0.0367, 0.9647, 0.5005], ["O", 0.2305, 0.8731, 0.4734], ["O", 0.7521, 0.4366, 0.4251], ["Al", 0.6463, 0.8289, 0.5492], ["Al", 0.4106, 0.2182, 0.7013], ["O", 0.6946, 0.0129, 0.372], ["O", 0.2285, 0.1086, 0.6788], ["O", 0.7581, 0.4641, 0.8022], ["Al", 0.0981, 0.1769, 0.6744], ["O", 0.5875, 0.3862, 0.3022], ["Al", 0.1291, 0.5379, 0.3714], ["O", 0.3867, 0.8837, 0.6516], ["O", 0.9965, 0.5163, 0.3239], ["Al", 0.8236, 0.9639, 0.69], ["O", 0.5497, 0.7291, 0.7758], ["O", 0.9751, 0.8164, 0.6457], ["B", 0.6377, 0.3134, 0.4226], ["O", 0.2927, 0.5961, 0.3395], ["Al", 0.3133, 0.5935, 0.5454], ["O", 0.4391, 0.9463, 0.5663], ["Al", 0.3616, 0.6585, 0.7545], ["B", 0.7088, 0.3601, 0.8426], ["O", 0.5454, 0.9675, 0.2162], ["O", 0.9241, 0.6869, 0.3343], ["O", 0.7615, 0.0134, 0.5611], ["O", 0.7597, 0.7173, 0.7771], ["O", 0.9329, 0.2783, 0.5643], ["O", 0.5049, 0.9978, 0.4634], ["O", 0.1251, 0.3965, 0.2632], ["O", 0.9181, 0.1115, 0.6488], ["O", 0.6651, 0.5359, 0.5075], ["O", 0.0482, 0.3456, 0.3622], ["O", 0.4418, 0.3716, 0.5465], ["Al", 0.8152, 0.1497, 0.6067], ["O", 0.1594, 0.3525, 0.6979], ["Al", 0.6492, 0.9731, 0.4409], ["Al", 0.0863, 0.927, 0.6904], ["Al", 0.5762, 0.4936, 0.8683], ["O", 0.4374, 0.5023, 0.4501], ["O", 0.2817, 0.7062, 0.51], ["O", 0.6117, 0.2031, 0.3916], ["O", 0.6891, 0.5194, 0.6219], ["Al", 0.3553, 0.9869, 0.3059], ["O", 0.2651, 0.0736, 0.4182], ["O", 0.0544, 0.1615, 0.5363], ["Al", 0.8005, 0.5852, 0.4624], ["Al", 0.2482, 0.4393, 0.4526], ["O", 0.8112, 0.228, 0.2988], ["Al", 0.5373, 0.7085, 0.6528], ["O", 0.0212, 0.7196, 0.807], ["O", 0.753, 0.2523, 0.7455], ["B", 0.4057, 0.4263, 0.7744], ["O", 0.3987, 0.9497, 0.3705], ["Al", 0.6506, 0.134, 0.6985], ["O", 0.5042, 0.7753, 0.4069], ["O", 0.6311, 0.3859, 0.6993], ["B", 0.1083, 0.071, 0.5322], ["Al", 0.6013, 0.9117, 0.7711], ["B", 0.4523, 0.8913, 0.6089], ["Al", 0.1313, 0.4054, 0.7576], ["Al", 0.2092, 0.1133, 0.3604], ["O", 0.9909, 0.0099, 0.7144], ["O", 0.4445, 0.5039, 0.8963], ["O", 0.3865, 0.6312, 0.6917], ["O", 0.5385, 0.5161, 0.7993], ["Al", 0.5733, 0.6872, 0.4423], ["B", 0.6773, 0.899, 0.3421], ["O", 0.4124, 0.4448, 0.2862], ["Al", 0.6761, 0.1487, 0.3395], ["Al", 0.4323, 0.0721, 0.4193], ["Al", 0.8035, 0.715, 0.631], ["O", 0.5601, 0.8438, 0.3117], ["O", 0.9771, 0.6563, 0.472], ["B", 0.455, 0.3559, 0.3102], ["Al", 0.8195, 0.2079, 0.802], ["Al", 0.3546, 0.9133, 0.7108], ["O", 0.7156, 0.7819, 0.6728], ["O", 0.4683, 0.539, 0.6264], ["O", 0.7241, 0.7354, 0.5777], ["O", 0.4702, 0.2934, 0.6385], ["O", 0.3952, 0.647, 0.2354], ["Al", 0.1156, 0.3339, 0.568], ["Al", 0.0966, 0.8078, 0.3585], ["O", 0.5376, 0.8278, 0.6083], ["O", 0.855, 0.5366, 0.2623], ["O", 0.2085, 0.2875, 0.6174], ["O", 0.7867, 0.8941, 0.8814], ["Al", 0.3744, 0.8931, 0.5076], ["O", 0.3862, 0.3157, 0.7485], ["O", 0.2113, 0.5143, 0.6002], ["Al", 0.1446, 0.6799, 0.4603], ["O", 0.6081, 0.5447, 0.2266], ["O", 0.6806, 0.9863, 0.7129], ["Al", 0.6792, 0.4392, 0.2456], ["Al", 0.9831, 0.3479, 0.3], ["O", 0.1886, 0.9636, 0.3244], ["O", 0.1692, 0.2831, 0.4215], ["B", 0.6232, 0.6594, 0.7829], ["Al", 0.2881, 0.4727, 0.6508], ["Al", 0.1219, 0.9359, 0.4533], ["O", 0.1743, 0.8471, 0.7211], ["O", 0.4911, 0.6475, 0.5394], ["Al", 0.5449, 0.1308, 0.2334], ["O", 0.7659, 0.8498, 0.3432], ["O", 0.9283, 0.5608, 0.718], ["Al", 0.8408, 0.7678, 0.373], ["O", 0.3579, 0.0595, 0.2406], ["O", 0.0675, 0.1398, 0.3527], ["Al", 0.0721, 0.6749, 0.7526], ["B", 0.6065, 0.4066, 0.6511], ["O", 0.7178, 0.0261, 0.8122], ["O", 0.4719, 0.0981, 0.7146], ["O", 0.3252, 0.8184, 0.291], ["Al", 0.8839, 0.1334, 0.5167], ["O", 0.7699, 0.2839, 0.8483], ["B", 0.9192, 0.5745, 0.3054], ["O", 0.2262, 0.0962, 0.5573], ["Al", 0.7771, 0.4235, 0.7386], ["O", 0.2216, 0.4267, 0.5166], ["Al", 0.457, 0.8124, 0.2559], ["O", 0.9944, 0.2811, 0.7889], ["O", 0.3145, 0.4769, 0.7784], ["O", 0.6539, 0.8404, 0.4821], ["Al", 0.2945, 0.5174, 0.2786], ["O", 0.6047, 0.3545, 0.8708], ["O", 0.4186, 0.8462, 0.7578], ["O", 0.1618, 0.5313, 0.4365], ["O", 0.3652, 0.2471, 0.3381], ["O", 0.7507, 0.6444, 0.8707], ["O", 0.7281, 0.6739, 0.4224], ["O", 0.6959, 0.1747, 0.6384], ["O", 0.6408, 0.2935, 0.2094], ["O", 0.8069, 0.1185, 0.4616], ["O", 0.1612, 0.7134, 0.3894], ["O", 0.01, 0.8646, 0.401], ["O", 0.5167, 0.2703, 0.4523], ["Al", 0.5767, 0.5533, 0.567], ["O", 0.1754, 0.5888, 0.7577], ["B", 0.0902, 0.2531, 0.3793], ["Al", 0.5004, 0.4016, 0.4841], ["Al", 0.336, 0.2468, 0.5903], ["Al", 0.3991, 0.7858, 0.3548], ["H", 0.2828, 0.0253, 0.2171], ["H", 0.5988, 0.5834, 0.1961], ["H", 0.4937, 0.5013, 0.2593], ["H", 0.5903, 0.9635, 0.1856], ["H", 0.765, 0.9469, 0.8565], ["H", 0.8668, 0.9628, 0.8997], ["H", 0.3885, 0.4431, 0.9226], ["H", 0.763, 0.7401, 0.878]]}, "structure_after_r2scan": {"lattice_angstrom": [[11.0, 0.0, 0.0], [-5.5, 9.526, 0.0], [0.0, 0.0, 26.957]], "sites_fractional": [["Mo", 0.1805, 0.6383, 0.0572], ["S", 0.8476, 0.3058, 0.999], ["S", 0.8474, 0.3061, 0.1153], ["Mo", 0.3472, 0.9716, 0.0568], ["S", 0.0142, 0.6388, 0.9992], ["S", 0.0137, 0.6381, 0.1152], ["Mo", 0.1806, 0.1388, 0.0575], ["S", 0.8482, 0.8053, 0.9991], ["S", 0.8475, 0.8051, 0.1151], ["Mo", 0.3472, 0.4723, 0.0575], ["S", 0.0147, 0.1392, 0.9993], ["S", 0.0142, 0.1391, 0.1153], ["Mo", 0.5132, 0.8052, 0.0572], ["S", 0.1807, 0.4719, 0.9994], ["S", 0.1802, 0.472, 0.1155], ["Mo", 0.514, 0.3054, 0.0573], ["S", 0.1802, 0.9721, 0.9993], ["S", 0.1809, 0.9718, 0.1152], ["Mo", 0.6808, 0.6391, 0.0569], ["S", 0.3469, 0.3051, 0.9998], ["S", 0.3477, 0.3057, 0.1155], ["Mo", 0.8488, 0.9722, 0.057], ["S", 0.5139, 0.6396, 0.9995], ["S", 0.5142, 0.6393, 0.1151], ["Mo", 0.6809, 0.1401, 0.057], ["S", 0.3468, 0.8048, 0.9991], ["S", 0.3465, 0.805, 0.1152], ["Mo", 0.8474, 0.472, 0.057], ["S", 0.514, 0.1391, 0.999], ["S", 0.5128, 0.1378, 0.1147], ["Mo", 0.0139, 0.8049, 0.0573], ["S", 0.6801, 0.4718, 0.999], ["S", 0.6812, 0.4725, 0.1145], ["Mo", 0.0138, 0.3055, 0.0572], ["S", 0.6808, 0.9726, 0.9994], ["S", 0.6821, 0.9727, 0.1141], ["Al", 0.8411, 0.654, 0.8167], ["O", 0.5417, 0.1091, 0.2967], ["O", 0.0382, 0.9755, 0.498], ["O", 0.2288, 0.88, 0.4727], ["O", 0.7485, 0.4447, 0.4239], ["Al", 0.6416, 0.8342, 0.5498], ["Al", 0.4056, 0.2228, 0.7016], ["O", 0.6966, 0.0219, 0.3711], ["O", 0.2236, 0.1129, 0.6793], ["O", 0.7515, 0.4657, 0.8034], ["Al", 0.0938, 0.1817, 0.674], ["O", 0.5915, 0.3942, 0.3002], ["Al", 0.1333, 0.5476, 0.3708], ["O", 0.3795, 0.8893, 0.6515], ["O", 0.0004, 0.5254, 0.3231], ["Al", 0.8192, 0.9691, 0.6898], ["O", 0.5444, 0.7326, 0.7762], ["O", 0.9703, 0.8213, 0.647], ["B", 0.6353, 0.3201, 0.4221], ["O", 0.2971, 0.6057, 0.3387], ["Al", 0.3086, 0.5986, 0.5455], ["O", 0.4364, 0.9507, 0.5661], ["Al", 0.3561, 0.6634, 0.7546], ["B", 0.7011, 0.359, 0.8431], ["O", 0.554, 0.9776, 0.2155], ["O", 0.924, 0.6933, 0.3334], ["O", 0.757, 0.019, 0.5614], ["O", 0.7541, 0.7199, 0.779], ["O", 0.9287, 0.2838, 0.5639], ["O", 0.5036, 0.0023, 0.4629], ["O", 0.1289, 0.4064, 0.2624], ["O", 0.9136, 0.1174, 0.6488], ["O", 0.6644, 0.544, 0.5077], ["O", 0.0531, 0.3551, 0.3614], ["O", 0.4406, 0.3788, 0.5467], ["Al", 0.8108, 0.1566, 0.6065], ["O", 0.1546, 0.3576, 0.6978], ["Al", 0.6477, 0.9765, 0.4402], ["Al", 0.0817, 0.9324, 0.6914], ["Al", 0.5643, 0.4883, 0.8675], ["O", 0.4377, 0.5104, 0.4506], ["O", 0.2784, 0.712, 0.51], ["O", 0.6109, 0.2098, 0.3912], ["O", 0.6847, 0.5236, 0.6227], ["Al", 0.3581, 0.9929, 0.3046], ["O", 0.2681, 0.0813, 0.4159], ["O", 0.0502, 0.166, 0.537], ["Al", 0.8001, 0.5917, 0.4624], ["Al", 0.248, 0.4453, 0.4526], ["O", 0.8147, 0.2386, 0.2987], ["Al", 0.5332, 0.7131, 0.6533], ["O", 0.0145, 0.7212, 0.8086], ["O", 0.7465, 0.2562, 0.746], ["B", 0.3984, 0.4296, 0.7744], ["O", 0.4004, 0.9548, 0.3694], ["Al", 0.6451, 0.1388, 0.6986], ["O", 0.5101, 0.7853, 0.4059], ["O", 0.624, 0.3901, 0.7003], ["B", 0.1071, 0.0784, 0.5312], ["Al", 0.5966, 0.9155, 0.7707], ["B", 0.4481, 0.8966, 0.6093], ["Al", 0.1257, 0.4108, 0.7572], ["Al", 0.2132, 0.1214, 0.358], ["O", 0.9862, 0.0158, 0.7146], ["O", 0.4236, 0.4893, 0.8915], ["O", 0.3816, 0.6363, 0.6919], ["O", 0.5321, 0.5183, 0.799], ["Al", 0.5748, 0.6943, 0.4419], ["B", 0.6823, 0.9091, 0.3413], ["O", 0.417, 0.4545, 0.2846], ["Al", 0.6788, 0.1584, 0.339], ["Al", 0.4333, 0.0767, 0.4182], ["Al", 0.799, 0.7188, 0.6322], ["O", 0.5656, 0.8516, 0.3104], ["O", 0.9746, 0.655, 0.4731], ["B", 0.4592, 0.3646, 0.3083], ["Al", 0.8145, 0.2101, 0.8019], ["Al", 0.3485, 0.9179, 0.711], ["O", 0.7108, 0.7857, 0.6742], ["O", 0.4642, 0.5431, 0.6274], ["O", 0.7194, 0.7413, 0.5793], ["O", 0.4649, 0.2977, 0.6388], ["O", 0.4012, 0.6554, 0.2342], ["Al", 0.1114, 0.3391, 0.5677], ["Al", 0.097, 0.8143, 0.3574], ["O", 0.5352, 0.8352, 0.6099], ["O", 0.8593, 0.5442, 0.2611], ["O", 0.2049, 0.2923, 0.6174], ["O", 0.7649, 0.8853, 0.8841], ["Al", 0.3723, 0.8989, 0.5071], ["O", 0.3779, 0.3183, 0.7488], ["O", 0.207, 0.5183, 0.6001], ["Al", 0.1431, 0.6857, 0.4599], ["O", 0.6153, 0.5539, 0.2245], ["O", 0.6759, 0.9915, 0.7126], ["Al", 0.6839, 0.4475, 0.2437], ["Al", 0.9871, 0.3578, 0.2993], ["O", 0.1912, 0.9697, 0.3231], ["O", 0.169, 0.2889, 0.4216], ["B", 0.6173, 0.6626, 0.7837], ["Al", 0.2839, 0.4778, 0.6508], ["Al", 0.1255, 0.9478, 0.4515], ["O", 0.1685, 0.8517, 0.7225], ["O", 0.4866, 0.6534, 0.5411], ["Al", 0.5489, 0.1386, 0.2327], ["O", 0.7717, 0.8607, 0.3428], ["O", 0.9204, 0.5664, 0.7195], ["Al", 0.8418, 0.7743, 0.3726], ["O", 0.3614, 0.0646, 0.2392], ["O", 0.0721, 0.149, 0.3512], ["Al", 0.066, 0.6799, 0.7537], ["B", 0.6007, 0.4112, 0.6517], ["O", 0.7129, 0.0285, 0.8121], ["O", 0.4668, 0.1025, 0.7149], ["O", 0.3314, 0.8262, 0.2894], ["Al", 0.88, 0.138, 0.5167], ["O", 0.7643, 0.2846, 0.8487], ["B", 0.9216, 0.5821, 0.3045], ["O", 0.2248, 0.1029, 0.5566], ["Al", 0.77, 0.4271, 0.7395], ["O", 0.2183, 0.4317, 0.5165], ["Al", 0.4635, 0.821, 0.2545], ["O", 0.9897, 0.2867, 0.7889], ["O", 0.3083, 0.4817, 0.7784], ["O", 0.6511, 0.8443, 0.4829], ["Al", 0.2983, 0.5274, 0.2774], ["O", 0.594, 0.35, 0.8703], ["O", 0.4142, 0.851, 0.7578], ["O", 0.1656, 0.54, 0.4358], ["O", 0.3685, 0.256, 0.3362], ["O", 0.7387, 0.6398, 0.8721], ["O", 0.7292, 0.6821, 0.4223], ["O", 0.6925, 0.182, 0.6388], ["O", 0.6453, 0.3005, 0.2082], ["O", 0.8049, 0.1216, 0.4613], ["O", 0.1592, 0.7198, 0.3891], ["O", 0.0112, 0.8707, 0.4002], ["O", 0.5155, 0.2764, 0.4525], ["Al", 0.5737, 0.5597, 0.5674], ["O", 0.1696, 0.5939, 0.7576], ["B", 0.0936, 0.261, 0.3786], ["Al", 0.5007, 0.4087, 0.4843], ["Al", 0.3331, 0.2531, 0.5899], ["Al", 0.4054, 0.7946, 0.3532], ["H", 0.2852, 0.0332, 0.2162], ["H", 0.6077, 0.5943, 0.1941], ["H", 0.4967, 0.5108, 0.2582], ["H", 0.61, 0.977, 0.1877], ["H", 0.7484, 0.9407, 0.859], ["H", 0.7658, 0.9271, 0.9155], ["H", 0.3732, 0.441, 0.9208], ["H", 0.7491, 0.7334, 0.8811]]}, "definitions": "The barrier for holes is the channel's valence edge less the insulator's, and that for electrons is the insulator's conduction edge less the channel's. By our own rule, the glass's valence edge passes over one filled level for every 20 anions, which in oxides usually puts it 0.2 to 0.7 eV under the highest, and with nitrogen can put it further. Its conduction edge passes over up to as many empty levels that are spread over fewer than ten atoms.", "run_times": ["r²SCAN and HSE06 on the channel in our DFT code, 2 runs (3 to 12 atoms): 8 to 30 s each on 16 vCPUs (AMD EPYC, Intel Xeon).", "melt, quench and vibrations of the glass with PET-MAD, 6 runs (125 atoms): 2,218 to 2,417 s each on 4 vCPUs (AMD EPYC).", "r²SCAN relaxation of the glass in our DFT code, 6 runs (125 atoms): 104 to 280 s each on 16 vCPUs (AMD EPYC).", "levels of the glass in our DFT code, once with HSE06 and twice with dielectric-dependent PBE0, 6 runs (125 atoms): 142 to 406 s each on 16 vCPUs (AMD EPYC, Intel Xeon).", "melt and quench of the film with PET-MAD, 16 runs (152 atoms): 932 to 2,640 s each on 4 vCPUs (AMD EPYC, Intel Xeon).", "relaxation of the sheet on the film with PET-MAD and D3, 16 runs (188 atoms): 267 to 714 s each on 4 vCPUs (AMD EPYC, Intel Xeon).", "r²SCAN+rVV10 relaxation of the stack in our DFT code, 16 runs (188 atoms): 43 to 129 s each on 16 vCPUs (AMD EPYC, Intel Xeon)."]}